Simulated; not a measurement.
{"formula": "Ba3Mg4In2", "space_group": "C2/m", "property": "orbital make-up of the electronic states", "method": {"name": "r²SCAN, with Löwdin's projections of the states", "program": "our DFT code", "known_error": "In our tests on 61 crystals, our DFT code and VASP agreed within 0.05 eV on a centre and 1 point on a share nine times in ten, but another choice of orbitals often changes a share by 10 to 60% of itself, and typically moves a centre by 0.1 eV, or by 0.3 for an early metal's d and 0.7 for a metal's p."}, "notes": ["Our DFT code projects the states on free atoms' orbitals, made orthogonal by Löwdin's method, and our own script averages over energy, so counts and shares are approximate.", "A shell's centre is the mean energy of the middle 80% of its filled states, over all its element's atoms, and its marks are the means around their 10% and 90% points. Its count includes its share of the bonds, so a formally empty shell has one too.", "Energies are from the Fermi level, and states are counted down to −17 eV. A shell may have gaps between its marks, so its centre is a mean and needn't be a level. Weight in a distant band can pull a mark far out, and the centre too.", "Densities of states are of both spins, and are converged to about 5%, except beside narrow peaks and in dips. Those at the Fermi level are averaged over about 0.1 eV, so beside a steep edge they take in its tail.", "The rest of the states lies in shells that aren't named, such as most elements' outer s, or in no orbital, as between the atoms. Most metals' empty p shells aren't projected on, so their neighbours' counts and shares take in part of that weight.", "The empty d shell of Ba is projected on for the shares, and not for the counts.", "The d shell of Ba is wide enough to take in part of the neighbours' states, so its weight at the Fermi level can be too high.", "These states are calculated without spin–orbit coupling, which would split Ba 5p and In 5p."], "structure": {"cell": {"a": 12.62, "b": 5.348, "c": 10.254, "beta": 114.08}, "sites": [["Ba", "2a", 0, 0, 0], ["Ba", "4i", 0.3216, 0, 0.3488], ["Mg", "4i", 0.0329, 0, 0.366], ["Mg", "4i", 0.3047, 0, 0.9662], ["In", "4i", 0.4223, 0, 0.7489]], "relaxed_in": "r²SCAN", "starting_structure": "a calculated one from the Alexandria database"}, "values": {"filled_shells": {"Ba 5p": {"electrons_per_atom": 6.0, "centre_eV": -14.04, "lower_mark_eV": -14.3, "upper_mark_eV": -13.7}, "In 5s": {"electrons_per_atom": 1.7, "centre_eV": -5.11, "lower_mark_eV": -5.9, "upper_mark_eV": -2.5}, "In 5p": {"electrons_per_atom": 3.6, "centre_eV": -1.13, "lower_mark_eV": -3.2, "upper_mark_eV": -0.2}}, "states_at_the_fermi_level_per_eV_per_atom": 0.78, "mean_states_per_eV_per_atom_in_ranges_from_the_fermi_level": {"−1.5 to 0 eV": 0.65, "−0.3 to 0 eV": 0.78, "0 to 0.3 eV": 0.61, "0 to 1.5 eV": 0.61}, "shares_at_the_fermi_level_percent": {"In 5p": 38, "Ba 5d": 37, "In 5s": 1, "the rest": 24}, "states_at_the_fermi_level_per_eV_per_atom_of_its_element": {"Ba 5d": 0.87, "In 5s": 0.028, "In 5p": 1.34}}, "ground_state": {"method": "r²SCAN", "program": "our DFT code", "energy_above_hull_meV_per_atom": 82, "magnetic_order": "none"}, "notes_on_the_results": {"notes": ["Within 1.5 eV of the Fermi level the density of states, per eV and atom and averaged over about 0.1 eV, is highest (0.93) at −0.40 eV. It stays above half of that from −1.08 to +1.33 eV. Within 1.5 eV of the Fermi level it is lowest (0.28) at −1.40 eV."]}, "run_times": {"this_property": ["Our DFT code, r²SCAN single point with density of states, 2 runs (9 atoms, 8×8×8 k-mesh, 14×14×14 k-mesh for the density of states): 91 to 92 s each on 16 vCPUs (AMD EPYC).", "Of these, the runs added for the analysis of the shells (methods run: r²SCAN) used 24 vCPU-minutes.", "Of these, the runs added for the analysis of the Fermi level (methods run: r²SCAN) used 25 vCPU-minutes.", "A calculation may also rest on runs that weren't added for it."]}}